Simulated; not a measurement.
{"formula": "Pd4Se", "space_group": "P-42_1c", "property": "lattice thermal conductivity", "of": {"temperature_K": 600}, "method": {"name": "the phonons' Boltzmann equation with three-phonon, four-phonon and isotope scattering but none by electrons, and wave-like tunnelling between branches, on forces from r²SCAN", "program": "The DFT code, phono3py 4.13 and FourPhonon 1.3, with our own scripts for the force constants", "known_error": "In our tests near 300 K, some in PBEsol, crystals that were too anharmonic for this method or had imaginary modes came out at 0.3 to 4 times the measured value."}, "notes": ["In r²SCAN the crystal has no gap, or one of under 0.1 eV. Heat that electrons carry, which is most of a good metal's, is left out, and so is their scattering of phonons. In our test, InAs, InSb and black phosphorus, whose calculated gaps are under 0.1 eV, came within 13% of their measured conductivities. Cu, TiC and θ-TaN came within 15% of the lattice's part in published calculations that have that scattering, but W was 4 times as high. Al was about 2 to 3.5 times as high as published even without it. TiN, HfN, TaC and NbC, which were checked for their high values, were 4 to 9 times as high as published lattice parts.", "The supercells' electrons are smeared by 0.2 eV, which weakens any anomaly that comes from the Fermi surface.", "Wavevectors q are in the reciprocal axes of the conventional cell."], "caution": "Some of these results are doubtful; see the notes after them.", "structure": {"cell": {"a": 5.272, "c": 5.691}, "sites": [["Pd", "8e", 0.1296, 0.2681, 0.3441], ["Se", "2a", 0, 0, 0]], "relaxed_in": "r²SCAN", "starting_structure": "a calculated one from the Materials Project"}, "values": {"conductivity_W_per_m_K": null}, "ground_state": {"method": "r²SCAN", "program": "dft", "energy_above_hull_meV_per_atom": 0, "magnetic_order": "none"}, "notes_on_the_results": {"notes": ["The conductivity isn't settled, since in displacements as large as thermal motion's at 600 K the cubic forces are 35.2% of the harmonic ones, and we trust force constants of the lattice at rest only up to 30%. The fitted force constants give no imaginary phonon.", "Its phonons' widths are on average 10.3% of their frequencies, where we trust this perturbation theory only up to 8%. The solution itself came to 0.89 W/(m K), as a mean over directions. That and the figures below may be far off, and count as no values. In our tests, crystals that were too anharmonic mostly came out at 0.4 to 0.9 times their measured conductivities, but CuI at 4 times. The force constants were fitted to the forces in 128 randomly displaced supercells, without the long-range forces of Born charges, which need a gap.", "By direction, the solution came to 0.95 W/(m K) in the plane of a and b, and 0.76 along c.", "The heat capacity is 2.59 MJ/(m³ K). In displacements as large as classical thermal motion's, the cubic forces are 35% of the harmonic ones. The strongest bonds set that figure, which says little of a loosely held atom. Over all the modes, most of which carry little heat, the phonons' widths are on average 10.3% of their frequencies. Four-phonon collisions make 18% of the scattering of those that carry the heat.", "Half of the heat is carried by phonons below 40 cm⁻¹, and nine tenths below 115, in a spectrum that reaches 221 and whose widest gap runs from 172 to 201. Half is carried by free paths of over 5.1 nm, in modes that hold 0.75% of the heat capacity. Half is carried by phonons that are faster than 1.7 km/s, and half by those that live longer than 2.6 ps. These medians follow whichever modes still carry the heat, so more scattering can raise them.", "By frequency, in steps of 20 cm⁻¹ from zero, the shares of the heat are 12, 38, 20, 8, 9, 5 and 5%, with 3% above 140. By branch, counted from the lowest at each wavevector, the first 6 carry 20, 20, 30, 1, 3 and 3%, and the other 24 together 22%.", "These are the 8 modes with the largest shares of the heat on this mesh of 1,089 wavevectors, each with its number of equivalent wavevectors, its frequency, speed and lifetime, and their joint share: branch 3 at q = (1/11, 0, 0), ×4, 25 cm⁻¹, 4.3 km/s, 11 ps, 6.2%; branch 3 at q = (1/11, 0, 1/9), ×8, 37 cm⁻¹, 4.0 km/s, 6.2 ps, 5.8%; branch 3 at q = (0, 0, 1/9), ×2, 27 cm⁻¹, 4.1 km/s, 14 ps, 4.4%; branch 3 at q = (1/11, 1/11, 0), ×4, 35 cm⁻¹, 4.2 km/s, 6.5 ps, 3.1%; branch 3 at q = (1/11, 1/11, 1/9), ×8, 44 cm⁻¹, 3.8 km/s, 3.9 ps, 2.8%; branch 2 at q = (1/11, 0, 1/9), ×8, 17 cm⁻¹, 1.9 km/s, 8.7 ps, 1.9%; branch 1 at q = (1/11, 0, 1/9), ×8, 15 cm⁻¹, 1.7 km/s, 11 ps, 1.8%; branch 1 at q = (1/11, 0, 0), ×4, 11 cm⁻¹, 1.9 km/s, 16 ps, 1.8%. The modes nearest Γ also stand for the longer waves that the mesh misses, so their shares, and those of the lowest frequencies, depend on the mesh. The four-phonon rates are sampled at random, so the lifetime and share of a mode that is scattered mostly that way can be far off.", "It would be 14% higher without four-phonon scattering, the same with one isotope of each element, and the same by relaxation times, which treat every collision as resisting the flow. Tunnelling between modes gives 40% of it, or 0.35 W/(m K), which is left out of the shares of the heat above. Our own correction for the longest sound waves, which phono3py's mesh samples poorly, gives 8% of the conductivity. In grains of 100 nm, whose walls scatter every phonon, it is 0.82 W/(m K), or 92% as much. Of the heat in those grains, tunnelling aside, half is carried below 44 cm⁻¹ and nine tenths below 119, and the lowest three branches carry 67%. With the bulk crystal's tunnelling, the conductivity within such a grain is 0.89 W/(m K) along a, 0.89 along b and 0.69 along c. Tunnelling isn't calculated again for the mean values without four-phonon scattering, with one isotope of each element and in grains, but is held at 0.35 W/(m K).", "By the fitted force constants, the lowest optical mode at Γ is 64 cm⁻¹, with 98% of its kinetic energy on Pd; and the lowest mode of the waves that double the cell, at Z, is 41 cm⁻¹, moving the atoms mostly perpendicular to c, with 92% of its kinetic energy on Pd.", "At 600 K its phonons are strongly damped. Heat then also shifts their frequencies, which is left out, and can change the value by a third or more.", "A separate calculation of its harmonic spectrum, by frozen waves, found no imaginary mode at its own wavevectors."]}, "run_times": {"this_property": ["Drawing of randomly displaced supercells: 2 s on 4 vCPUs (AMD EPYC).", "r²SCAN single point, 132 runs: from 19 s (30 atoms, 40 k-points) to 1.7 min (50 atoms, 60 k-points) on 16 vCPUs (AMD EPYC), summing to 1.8 h.", "phono3py and FourPhonon, phonon Boltzmann transport with three-phonon scattering and randomly sampled four-phonon processes, after a fit of force constants to given forces (10 atoms, 1,089 three-phonon q-points): 3.7 min on 16 vCPUs (AMD EPYC).", "Together these used 30 vCPU-hours."]}}